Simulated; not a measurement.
{"formula": "LiGaCr4S8", "space_group": "F-43m", "property": "effective masses", "method": {"name": "r²SCAN without spin–orbit coupling or phonons, as the bare bands' conductivity masses, averaged over each edge's carriers at 300 K", "program": "The DFT code and BoltzTraP2 26.3.1", "known_error": "We have no test on magnets or on bands as narrow as its holes', whose masses depend strongly on the functional, and whose real carriers often hop as small polarons."}, "notes": ["The distance to the next band is the least at one k-point, among the states within 0.1 eV of the edge.", "The masses are averaged over magnetic domains.", "Spin–orbit coupling splits a degenerate valence top, and in our tests on nine cubic crystals made the holes' density-of-states mass 1.8 times lighter.", "The moments are held in their order, which a real crystal may have lost at 300 K. Another order, even of nearly the same energy, can halve or double a heavy mass.", "The remaining notes are on the crystal's structure and ground state.", "r²SCAN can choose the wrong magnetic order, or give one to a crystal that really has none."], "caution": "Some of these results are doubtful; see the notes after them.", "structure": {"cell": {"a": 10.023}, "sites": [["Li", "4a", 0, 0, 0], ["Ga", "4c", 0.25, 0.25, 0.25], ["Cr", "16e", 0.6287, 0.6287, 0.6287], ["S", "16e", 0.383, 0.383, 0.383], ["S", "16e", 0.8639, 0.8639, 0.8639]], "relaxed_in": "r²SCAN", "starting_structure": "a calculated one from the Materials Project"}, "values": {"electron_mass_mₑ": 0.52, "electron_density_of_states_mass_mₑ": 0.49, "effective_density_of_conduction_states_at_300_K_per_cm3": 8.6e+18, "distance_to_the_next_conduction_band_of_its_spin_eV": 0.44, "hole_mass_mₑ": 5.7, "hole_density_of_states_mass_mₑ": 11, "effective_density_of_valence_states_at_300_K_per_cm3": 9.4e+20, "distance_to_the_next_valence_band_of_its_spin_eV": 0.0}, "ground_state": {"method": "r²SCAN", "program": "dft", "energy_above_hull_meV_per_atom": 0, "magnetic_order": "antiferromagnetic"}, "notes_on_the_results": {"notes": ["Two bands of one spin meet at the valence top, to within 5 meV.", "HSE06 puts a band edge in another valley, so the masses may differ from these.", "The magnetic cell is twice as large as the crystal's primitive cell. That folds the bands, so the next band can be the same one, brought from another wavevector.", "The remaining notes are on the crystal's structure and ground state.", "Without a U, the gap in r²SCAN of a compound with moments on an open d shell can be several times too narrow."]}, "run_times": {"this_property": ["r²SCAN single point with band energies, 7 runs (28 atoms, 108 k-points, spin-polarised): from 29 s (bands at 1 k-point) to 7.7 min (bands at 320 k-points) on 16 vCPUs, summing to 18 min.", "BoltzTraP2, band interpolation and Boltzmann transport (28 atoms, 16 bands, 298 irreducible k-points): 6 s on 4 vCPUs (Intel Xeon).", "Together these used 4.7 vCPU-hours."]}}